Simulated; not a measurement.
{"material": "amorphous SiO₂/largely crystalline HfO₂ with an oxide layer of 50% Be and 50% Nb", "family": "dipole layers between amorphous silica and largely crystalline hafnia", "design": {"dopant": "Nb", "codopant": "Be", "share": 50}, "added_cations_1e14_per_cm2": {"Be": 3.63, "Nb": 3.63}, "method": "Learned potentials made this structure. NEP89 quenched the two films, and PET-MAD relaxed them, and then, with every mass set to 25 u, melted the middle of the stack at 5000 K, held it at 3200 K for 4.5 ps, cooled it to 1400 K in 9 ps and then to 100 K, and relaxed it. r²SCAN at 500 eV (PAW, Γ point, dipole correction) then relaxed it for up to 12 steps, towards 0.12 eV/Å. Atoms tagged 0 stayed where the potentials put them, and those tagged 2 moved as one body. The undoped stacks' and crystalline oxides' values were calculated beforehand in the DFT code, with the same PAW files. A threshold shift is the vacuum step of a blank, which is the same stack with a layer of HfO₂, less this stack's.", "check_against_measurements": "This method missed its check: for six elements, differences between mean shifts were 0.32 V off, where 0.25 was allowed and predicting no change gives 0.44. That supports a large change's direction, and not its size. The other quantities are unchecked. No measured shift was compared for Be. No measured shift was compared for Nb.", "limits": "There is no silicon channel, gate metal or fixed charge, and the layer was put at the interface by hand. The potentials have no explicit long-range electrostatics. PET-MAD's energies favour large dipoles more than r²SCAN's do, so it probably exaggerates differences between layers. The slab's free faces can set its gap. The melt's height is fixed by an assumed volume for each oxide, which the added thickness mostly repeats.", "note": "This is one small glass. Its step scatters from glass to glass by 0.6 to 1.2 V, depending on the layer, so only the mean of many is a prediction. A state's shares are as the DFT code divides it among the atoms, and another division would give other shares.", "zero_of_the_shifts": "The blank only adds HfO₂ to HfO₂, which should shift nothing, yet its vacuum step lies 0.26 ± 0.05 V from that of the stack with no layer, for an unknown cause. So the zero of these shifts is unsure by about that much, and those from the blank were mostly more negative than the measured ones. This layer's mean shift is negative from the blank and positive from the stack with no layer, so the calculation doesn't show which way it moves a threshold.", "threshold_shift_of_all_cells_V": {"mean": -0.103, "standard_error": 0.074, "cells": 126, "mean_from_the_stack_with_no_layer": 0.166}, "r2SCAN": {"vacuum_step_hafnia_less_silica_eV": -1.058, "slab_gap_eV": 3.11, "highest_filled_state_shares": {"O": 0.96, "Si": 0.0, "Hf": 0.04, "Nb": 0.0, "Be": 0.0}, "lowest_empty_state_shares": {"O": 0.36, "Si": 0.01, "Hf": 0.03, "Nb": 0.6, "Be": 0.0}, "threshold_shift_V": -0.37, "largest_force_left_eV_per_angstrom": 0.068, "dopants": {"Be": {"effective_coordination_number": 2.98, "oxygen_bond_angstrom": 1.544, "share_of_its_oxygens_on_Si": 0.27, "share_of_its_oxygens_on_Hf": 0.73}, "Nb": {"effective_coordination_number": 5.34, "oxygen_bond_angstrom": 1.966, "share_of_its_oxygens_on_Si": 0.21, "share_of_its_oxygens_on_Hf": 0.79}}, "Si_O_Si_bridges": 44, "oxygens_on_one_Si": 9, "O_O_bonds": 0}, "structure_from_the_learned_potentials": {"cell_angstrom": [10.5, 10.5, 29.0], "elements": "O Si Si Si O O O Si O O O Si Si O Si O Si Si Si O Si O O Si O O O Si Si O O O O O Si O O Si O O Si O O O O Si O O Si O O O O Si O Si O O O Si Si O O Si O O O O O O O O O O O O O O O Hf O O O Hf O O O Hf O O Hf O Hf O O O O Hf O O O Hf O O Hf O O Hf Hf Hf O O O Hf O Hf O O O O O Hf Hf Hf Hf O O O Hf Hf O O Hf O O O Hf Hf Hf O Hf O O O O O O O Nb Be Be O O Nb O O O Nb O O O O Nb O Be Be", "tags": "0011110000011011100100011010011000111010011111001101010011111000110111101221211111121212122121112112222112212112212122121212211112221222112122211111111111111111111111", "positions_angstrom": [[3.377, 3.662, 6.015], [4.443, 4.417, 6.999], [7.3, 6.783, 9.054], [0.405, 0.488, 13.031], [7.881, 7.197, 13.096], [0.255, 7.437, 13.065], [4.053, 10.207, 8.463], [3.452, 9.07, 7.461], [10.32, 10.194, 5.828], [0.429, 7.787, 7.112], [9.6, 4.135, 7.326], [5.902, 9.328, 11.985], [4.247, 0.264, 9.919], [0.727, 4.237, 5.371], [5.06, 4.54, 12.128], [2.933, 0.451, 10.811], [0.875, 8.238, 11.596], [1.226, 7.245, 8.46], [0.24, 4.218, 8.445], [3.916, 5.75, 11.848], [5.361, 7.169, 6.943], [0.87, 9.965, 8.283], [9.397, 2.346, 5.338], [8.578, 9.085, 10.34], [0.711, 1.47, 10.01], [4.699, 8.564, 6.556], [8.94, 3.19, 12.15], [9.644, 3.925, 5.739], [10.428, 0.563, 8.958], [2.512, 7.945, 11.816], [9.133, 10.436, 9.683], [4.219, 6.012, 6.876], [7.773, 5.666, 7.971], [6.551, 6.678, 5.951], [1.952, 1.704, 11.004], [5.403, 3.916, 10.708], [10.126, 3.895, 9.895], [0.819, 9.331, 6.783], [4.127, 3.617, 13.029], [2.749, 7.837, 8.298], [1.814, 3.294, 6.218], [8.339, 8.021, 9.145], [0.922, 9.801, 12.102], [0.503, 0.293, 14.622], [6.456, 5.061, 12.765], [3.749, 7.262, 12.512], [6.019, 4.172, 6.606], [0.948, 5.666, 8.556], [8.744, 2.209, 13.418], [7.267, 2.104, 14.124], [9.992, 1.498, 7.705], [9.595, 8.422, 11.398], [1.41, 1.772, 5.807], [4.296, 3.132, 9.845], [2.364, 9.515, 6.332], [7.235, 5.285, 6.461], [5.183, 7.964, 12.509], [4.961, 1.683, 9.665], [0.856, 7.764, 9.985], [9.983, 4.246, 11.477], [7.558, 6.025, 12.042], [4.112, 3.984, 8.523], [5.928, 7.349, 8.471], [10.37, 1.303, 6.124], [6.95, 6.329, 10.568], [7.366, 9.312, 11.356], [1.483, 3.366, 7.816], [9.309, 0.797, 12.839], [5.077, 9.672, 10.677], [0.938, 4.445, 12.143], [2.835, 3.005, 10.576], [8.346, 4.826, 5.345], [9.555, 2.952, 17.259], [3.425, 5.34, 21.845], [10.424, 0.09, 21.842], [5.31, 3.987, 19.391], [6.924, 7.868, 21.655], [3.82, 1.562, 17.993], [1.22, 3.055, 16.062], [3.102, 7.668, 19.297], [9.075, 3.93, 19.743], [5.272, 1.471, 19.998], [1.502, 8.788, 18.875], [10.425, 3.866, 23.231], [7.004, 1.562, 17.982], [8.673, 2.573, 23.602], [6.777, 9.402, 19.046], [1.674, 1.203, 22.124], [2.022, 0.778, 16.521], [5.174, 7.825, 23.61], [3.425, 3.865, 23.227], [1.236, 3.829, 19.419], [5.176, 1.202, 22.125], [3.32, 4.439, 15.285], [3.277, 6.986, 17.44], [5.824, 10.386, 13.189], [3.423, 2.614, 21.641], [5.517, 0.172, 18.29], [1.798, 1.37, 19.939], [1.678, 5.013, 23.661], [3.424, 0.087, 21.839], [8.675, 6.458, 22.142], [1.674, 2.572, 23.595], [3.803, 1.432, 14.589], [4.124, 6.204, 15.906], [8.675, 10.269, 23.658], [10.425, 5.342, 21.849], [6.946, 7.567, 19.49], [10.424, 9.122, 23.237], [2.094, 0.052, 18.406], [5.133, 6.88, 19.877], [5.175, 2.572, 23.597], [10.417, 2.618, 21.643], [3.213, 2.549, 16.236], [5.175, 5.012, 23.66], [10.339, 5.523, 19.543], [10.416, 7.869, 21.656], [8.672, 7.826, 23.617], [0.098, 0.784, 18.036], [6.923, 2.616, 21.642], [5.663, 5.403, 16.835], [8.674, 1.206, 22.127], [7.169, 2.808, 19.592], [5.177, 6.454, 22.138], [6.926, 3.865, 23.23], [0.923, 5.403, 14.644], [3.123, 3.971, 17.828], [8.624, 1.407, 20.058], [3.639, 2.887, 19.532], [3.425, 9.121, 23.234], [6.927, 5.341, 21.847], [1.676, 10.268, 23.656], [10.322, 2.294, 19.443], [5.174, 10.268, 23.656], [1.672, 7.826, 23.609], [8.676, 5.014, 23.662], [2.473, 4.784, 13.406], [10.097, 4.539, 15.889], [6.925, 9.12, 23.236], [1.652, 6.376, 20.032], [1.675, 6.455, 22.139], [6.926, 0.088, 21.842], [3.422, 7.866, 21.653], [8.703, 6.621, 19.997], [7.97, 4.475, 15.616], [5.656, 2.572, 16.002], [5.859, 7.131, 15.135], [5.567, 10.381, 16.201], [7.35, 6.36, 15.885], [9.259, 7.646, 12.658], [0.071, 6.647, 14.366], [9.727, 2.808, 14.605], [9.337, 6.533, 15.363], [5.547, 0.985, 14.728], [1.349, 1.754, 12.516], [3.272, 6.709, 13.992], [7.528, 7.104, 17.527], [7.615, 2.599, 16.404], [3.913, 9.534, 18.799], [0.445, 5.35, 17.593], [8.635, 0.99, 16.065], [9.092, 5.591, 11.667], [0.075, 1.396, 16.164], [7.283, 3.952, 17.924], [5.88, 4.54, 18.047], [1.685, 4.436, 18.05]]}, "structure_after_r2SCAN": {"cell_angstrom": [10.5, 10.5, 29.0], "elements": "O Si Si Si O O O Si O O O Si Si O Si O Si Si Si O Si O O Si O O O Si Si O O O O O Si O O Si O O Si O O O O Si O O Si O O O O Si O Si O O O Si Si O O Si O O O O O O O O O O O O O O O Hf O O O Hf O O O Hf O O Hf O Hf O O O O Hf O O O Hf O O Hf O O Hf Hf Hf O O O Hf O Hf O O O O O Hf Hf Hf Hf O O O Hf Hf O O Hf O O O Hf Hf Hf O Hf O O O O O O O Nb Be Be O O Nb O O O Nb O O O O Nb O Be Be", "tags": "0011110000011011100100011010011000111010011111001101010011111000110111101221211111121212122121112112222112212112212122121212211112221222112122211111111111111111111111", "positions_angstrom": [[3.377, 3.662, 6.015], [4.443, 4.417, 6.999], [7.312, 6.777, 9.062], [0.708, 0.363, 13.125], [8.013, 7.107, 13.083], [0.336, 7.326, 13.097], [4.053, 10.207, 8.463], [3.452, 9.07, 7.461], [10.32, 10.194, 5.828], [0.429, 7.787, 7.112], [9.6, 4.135, 7.326], [6.015, 9.28, 12.01], [4.325, 0.251, 9.91], [0.727, 4.237, 5.371], [5.242, 4.413, 12.121], [2.988, 0.401, 10.76], [0.992, 8.127, 11.642], [1.226, 7.245, 8.46], [0.24, 4.218, 8.445], [4.107, 5.638, 11.932], [5.361, 7.169, 6.943], [0.87, 9.965, 8.283], [9.397, 2.346, 5.338], [8.686, 9.019, 10.355], [0.734, 1.416, 10.051], [4.699, 8.564, 6.556], [9.221, 3.072, 12.278], [9.644, 3.925, 5.739], [10.428, 0.563, 8.958], [2.592, 7.681, 11.864], [9.153, 10.4, 9.687], [4.219, 6.012, 6.876], [7.773, 5.666, 7.971], [6.551, 6.678, 5.951], [2.027, 1.656, 10.983], [5.506, 3.874, 10.65], [10.223, 3.83, 9.916], [0.819, 9.331, 6.783], [4.324, 3.45, 12.994], [2.749, 7.837, 8.298], [1.814, 3.294, 6.218], [8.424, 7.956, 9.16], [1.179, 9.662, 12.201], [0.922, 0.188, 14.708], [6.649, 4.914, 12.737], [3.88, 7.14, 12.591], [6.019, 4.172, 6.606], [0.948, 5.666, 8.556], [9.104, 2.097, 13.557], [7.65, 1.957, 14.301], [9.992, 1.498, 7.705], [9.722, 8.444, 11.458], [1.41, 1.772, 5.807], [4.357, 3.11, 9.82], [2.364, 9.515, 6.332], [7.235, 5.285, 6.461], [5.253, 7.946, 12.535], [5.025, 1.667, 9.616], [0.92, 7.737, 10.01], [10.159, 4.168, 11.513], [7.702, 5.944, 12.023], [4.112, 3.984, 8.523], [5.928, 7.349, 8.471], [10.37, 1.303, 6.124], [7.026, 6.293, 10.58], [7.446, 9.165, 11.336], [1.483, 3.366, 7.816], [9.606, 0.657, 12.992], [5.184, 9.737, 10.739], [1.118, 4.401, 12.168], [2.905, 2.959, 10.557], [8.346, 4.826, 5.345], [9.984, 2.784, 17.386], [3.941, 5.165, 21.986], [10.94, -0.086, 21.983], [5.753, 3.802, 19.512], [7.439, 7.693, 21.796], [4.262, 1.386, 18.111], [1.619, 2.904, 16.152], [3.6, 7.495, 19.417], [9.57, 3.754, 19.876], [5.75, 1.288, 20.131], [1.996, 8.609, 18.99], [10.941, 3.691, 23.371], [7.482, 1.401, 18.141], [9.189, 2.398, 23.743], [7.25, 9.238, 19.163], [2.19, 1.028, 22.265], [2.464, 0.616, 16.616], [5.689, 7.65, 23.751], [3.941, 3.69, 23.368], [1.727, 3.647, 19.549], [5.692, 1.027, 22.265], [3.647, 4.266, 15.311], [3.755, 6.793, 17.566], [6.114, 10.282, 13.26], [3.939, 2.439, 21.782], [5.984, 0.006, 18.421], [2.295, 1.175, 20.077], [2.194, 4.838, 23.802], [3.94, -0.088, 21.98], [9.19, 6.283, 22.283], [2.189, 2.397, 23.736], [4.226, 1.308, 14.709], [4.482, 5.999, 15.977], [9.19, 10.094, 23.799], [10.941, 5.167, 21.99], [7.441, 7.414, 19.645], [10.939, 8.947, 23.378], [2.569, -0.123, 18.511], [5.642, 6.71, 20.014], [5.69, 2.396, 23.737], [10.933, 2.443, 21.784], [3.62, 2.398, 16.347], [5.691, 4.837, 23.801], [10.833, 5.355, 19.696], [10.931, 7.694, 21.796], [9.188, 7.651, 23.758], [0.581, 0.629, 18.165], [7.439, 2.441, 21.783], [6.01, 5.113, 16.872], [9.19, 1.03, 22.268], [7.654, 2.659, 19.733], [5.692, 6.279, 22.279], [7.442, 3.69, 23.371], [1.189, 5.287, 14.692], [3.572, 3.806, 17.928], [9.116, 1.241, 20.193], [4.093, 2.7, 19.656], [3.94, 8.946, 23.374], [7.442, 5.166, 21.988], [2.191, 10.093, 23.796], [10.811, 2.108, 19.592], [5.689, 10.092, 23.797], [2.188, 7.651, 23.75], [9.192, 4.839, 23.803], [2.705, 4.636, 13.458], [10.484, 4.395, 16.032], [7.44, 8.945, 23.377], [2.173, 6.189, 20.16], [2.19, 6.28, 22.279], [7.441, -0.088, 21.983], [3.938, 7.69, 21.794], [9.207, 6.455, 20.128], [8.374, 4.272, 15.761], [6.081, 2.387, 16.17], [6.194, 6.933, 15.245], [6.018, 10.218, 16.322], [7.668, 6.148, 16.028], [9.36, 7.655, 12.723], [0.263, 6.484, 14.38], [10.12, 2.669, 14.723], [9.591, 6.377, 15.437], [5.956, 0.824, 14.85], [1.549, 1.668, 12.541], [3.511, 6.577, 14.094], [7.868, 6.871, 17.671], [8.035, 2.418, 16.547], [4.396, 9.364, 18.929], [0.896, 5.173, 17.722], [9.085, 0.816, 16.2], [9.206, 5.471, 11.633], [0.512, 1.244, 16.287], [7.726, 3.814, 18.069], [6.295, 4.346, 18.152], [2.15, 4.287, 18.192]]}, "run_times": ["melt and quench of 2 cells with the learned potential PET-MAD, 64 runs (166 atoms): 3,505 to 8,430 s each on 4 vCPUs (AMD EPYC).", "r²SCAN relaxation, 128 runs (166 atoms): 115 to 928 s each on 16 vCPUs (AMD EPYC, Intel Xeon).", "HSE06 single point, 4 runs (166 atoms): 408 to 660 s each on 16 vCPUs (AMD EPYC, Intel Xeon)."]}